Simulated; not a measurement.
{"formula": "BaZn3(BO3)2F2", "space_group": "P-3", "property": "elastic stiffness", "method": {"name": "r²SCAN, from the stresses under strains of about 1% with the atoms relaxed, at 0 K", "program": "dft", "known_error": "In our tests of r²SCAN on semiconductors and insulators without moments, the bulk modulus was typically 6% from the measured one (167 crystals), and the shear modulus 4%, mostly too high (57)."}, "notes": ["The constants are the independent ones, in Voigt's notation, with x along a and y in the plane of a and b.", "The first three moduli are a polycrystal's, as Hill's means of Reuss's and Voigt's bounds, and they give the sound speeds and the Debye temperature. The hydrostatic bulk modulus is a single crystal's, in the limit of zero pressure. The minimum conductivity is Cahill's estimate of what vibrations alone would carry in the same solid fully disordered, at high temperature, and isn't the crystal's.", "An elastically stable crystal can still have unstable vibrations.", "The remaining notes are on the crystal's structure and ground state.", "The gap in r²SCAN is typically 20 to 30% too narrow, by our tests."], "caution": "Some of these results are doubtful; see the notes after them.", "structure": {"cell": {"a": 4.89, "c": 7.695}, "sites": [["Ba", "1a", 0, 0, 0], ["Zn", "1b", 0, 0, 0.5], ["Zn", "2d", "1/3", "2/3", 0.289], ["B", "2d", "1/3", "2/3", 0.6718], ["O", "6g", 0.0721, 0.3683, 0.67], ["F", "2d", "1/3", "2/3", 0.0318]], "relaxed_in": "r²SCAN", "starting_structure": "a calculated one from the Open Quantum Materials Database"}, "values": {"bulk_modulus_GPa": 94.0, "shear_modulus_GPa": 47.2, "young_modulus_GPa": 121, "poisson_ratio": 0.29, "elastically_stable": true, "elastic_constants_GPa": {"C11": 248, "C12": 114, "C13": 42.9, "C33": 90.7, "C44": 32.6, "C14": -6.5, "C15": -8.5}, "density_g_per_cm3": 5.1, "hydrostatic_bulk_modulus_GPa": 78.4, "bulk_modulus_bounds_GPa": [78.4, 110], "shear_modulus_bounds_GPa": [42.1, 52.2], "universal_anisotropy_index": 1.6, "bulk_over_shear_modulus": 1.99, "young_moduli_along_x_y_z_GPa": [182, 182, 80.5], "linear_compressibilities_along_x_y_z_per_TPa": [1.64, 1.64, 9.47], "longitudinal_sound_speed_km_per_s": 5.55, "transverse_sound_speed_km_per_s": 3.04, "mean_sound_speed_km_per_s": 3.39, "debye_temperature_K": 449, "minimum_lattice_thermal_conductivity_W_per_m_K": 1.3}, "ground_state": {"method": "r²SCAN", "program": "dft", "energy_above_hull_meV_per_atom": 12, "magnetic_order": "none"}, "notes_on_the_results": {"notes": ["The crystal is so anisotropic that its polycrystal's bulk modulus, and what follows from that, is only a rough guide."]}, "run_times": {"this_property": ["r²SCAN relaxation in a fixed cell for the elastic constants, 5 runs (14 atoms, 150 k-points): from 5 s (2 steps) to 23 s (5 steps) on 16 vCPUs (AMD EPYC), summing to 84 s."]}}